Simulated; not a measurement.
{"formula": "BaSrTiS4", "space_group": "P2_1/m", "property": "Seebeck coefficient against doping and temperature", "of": {"carriers": "electrons"}, "method": {"name": "Boltzmann equation at a constant relaxation time, on HSE06's bands with spin–orbit coupling, as our own script fitted them to its levels and r²SCAN's", "program": "The DFT code and BoltzTraP2 26.3.1", "known_error": "In our only tests with gaps over 1 eV in r²SCAN, on three oxides and TiCoSb, whose gaps reach 2.2 eV, it fell short of all 14 measured coefficients, typically by a third."}, "notes": ["BoltzTraP2 interpolated the bands from 389 k-points that symmetry leaves distinct, and misses further points near the edges by about 1 meV.", "Each mass is that of one parabolic band with as many electrons and the same conductivity or Seebeck coefficient.", "The values without an axis are for grains of all orientations side by side. In so low a symmetry the axes are the conductivity's principal ones, which are found anew at each doping and temperature.", "While one sign of carrier conducts, the coefficient depends on how the relaxation time changes with energy, and not on its length. The second set of values has scattering in proportion to the density of states, which in doped crystals missed measurements by more, nearly always falling short, and sometimes had the wrong sign.", "The highest power factor is sought among the dopings of 10¹⁷ to 10²¹ per cm³ that give the coefficient the carriers' own sign, and leave the Fermi level within 0.5 eV of the gap.", "Doping only moves the Fermi level in the static crystal's bands, which is crude at 10²¹ per cm³. Phonon drag and polarons are left out, and whether the crystal can be so doped or so heated isn't calculated.", "The remaining notes are on the crystal's structure and ground state.", "The gap in r²SCAN+rVV10 is typically 20 to 30% too narrow, by our tests."], "structure": {"cell": {"a": 6.799, "b": 6.709, "c": 8.652, "beta": 108.51}, "sites": [["Ba", "2e", 0.2219, 0.25, 0.4296], ["Sr", "2e", 0.2805, 0.25, 0.9515], ["Ti", "2e", 0.7203, 0.25, 0.8062], ["S", "2e", 0.902, 0.25, 0.0715], ["S", "2e", 0.9188, 0.25, 0.6399], ["S", "4f", 0.503, 0.0059, 0.2508]], "relaxed_in": "r²SCAN+rVV10", "starting_structure": "a calculated one from the Alexandria database"}, "values": {"net_doping_per_cm3": [1e+18, 1e+19, 1e+20, 1e+21], "seebeck_coefficient_microvolt_per_K": {"300 K": [-524, -329, -156, -42], "600 K": [-629, -431, -240, -81], "900 K": [-689, -491, -296, -123]}, "seebeck_coefficient_with_scattering_by_density_of_states_microvolt_per_K": {"300 K": [-445, -252, -92, -18], "600 K": [-553, -356, -171, -30], "900 K": [-618, -420, -227, -57]}, "seebeck_coefficient_by_axis_microvolt_per_K": {"best conducting": {"300 K": [-530, -335, -160, -42], "600 K": [-632, -434, -243, -80], "900 K": [-689, -491, -295, -118]}, "second": {"300 K": [-528, -333, -160, -44], "600 K": [-633, -436, -244, -78], "900 K": [-689, -491, -296, -117]}, "third": {"300 K": [-486, -292, -121, -28], "600 K": [-591, -394, -206, -112], "900 K": [-691, -494, -305, -185]}}, "conductivity_over_relaxation_time_1e18_per_ohm_m_s": {"300 K": [0.025, 0.24, 2.3, 16], "600 K": [0.02, 0.2, 1.9, 14], "900 K": [0.015, 0.15, 1.4, 11]}, "conductivity_over_relaxation_time_by_axis_1e18_per_ohm_m_s": {"best conducting": {"300 K": [0.038, 0.38, 3.6, 27], "600 K": [0.032, 0.32, 3.1, 22], "900 K": [0.024, 0.24, 2.3, 17]}, "second": {"300 K": [0.027, 0.26, 2.5, 19], "600 K": [0.023, 0.22, 2.2, 16], "900 K": [0.017, 0.17, 1.7, 12]}, "third": {"300 K": [0.0094, 0.091, 0.7, 2.3], "600 K": [0.0055, 0.055, 0.48, 2.5], "900 K": [0.0038, 0.037, 0.35, 2.5]}}, "fermi_level_above_the_conduction_band_bottom_eV": {"300 K": [-0.09, -0.03, 0.05, 0.21], "600 K": [-0.25, -0.13, 0.0, 0.19], "900 K": [-0.44, -0.26, -0.07, 0.15]}, "conductivity_mass_in_electron_masses": {"300 K": [1.1, 1.2, 1.2, 1.8], "600 K": [1.4, 1.4, 1.5, 2.1], "900 K": [1.9, 1.9, 1.9, 2.6]}, "seebeck_mass_in_electron_masses": {"300 K": [1.3, 1.3, 1.4, 1.4], "600 K": [1.4, 1.4, 1.5, 1.4], "900 K": [1.5, 1.5, 1.5, 1.5]}, "highest_power_factor_over_relaxation_time_1e10_W_per_m_K2_s": {"300 K": 5.7, "600 K": 13, "900 K": 18}, "doping_at_that_power_factor_per_cm3": {"300 K": 2e+20, "600 K": 3e+20, "900 K": 5e+20}, "seebeck_coefficient_at_that_power_factor_microvolt_per_K": {"300 K": -124, "600 K": -158, "900 K": -173}, "gap_of_these_bands_eV": 3.12}, "ground_state": {"method": "r²SCAN+rVV10", "program": "dft", "energy_above_hull_meV_per_atom": 20, "magnetic_order": "none"}, "notes_on_the_results": {"notes": ["The bands are r²SCAN's, corrected by a fit to HSE06's own levels at 48 k-points. Near the edges the fit misses a point that is left out of it by about 11 meV, on average.", "The bands have a gap of 3.12 eV, against a gap of 2.52 eV in r²SCAN with spin–orbit coupling.", "Within 0.3 eV of their bottom, the conduction bands have minima at the zone-boundary point k = (0.5, 0, 0) (one valley). Here k is in the reciprocal axes of the conventional cell. Near the conduction band's bottom the fit misses one of HSE06's own levels by 31 meV, so a valley there may be only the fit's, and the electrons' masses and coefficients may be well off. Valleys with a barrier of under 15 meV between them count as one."]}, "run_times": {"this_property": ["r²SCAN single point, 2 runs (14 atoms): 10 s (24 k-points) and 26 s (96 k-points) on 4 vCPUs (AMD EPYC).", "r²SCAN single point with band energies (14 atoms, 24 k-points, bands at 85 k-points): 18 s on 16 vCPUs (AMD EPYC).", "r²SCAN single point with band energies, 2 runs (14 atoms, 24 k-points): 13 s (bands at 10 k-points) and 18 s (bands at 28 k-points) on 4 vCPUs (AMD EPYC).", "r²SCAN+SOC single point with band energies, 8 runs (14 atoms, 24 k-points): from 12 s (bands at 6 k-points) to 53 s (bands at 82 k-points) on 16 vCPUs, summing to 4.5 min.", "Gaussian-process model of a hybrid's correction to the bands, 4 runs: 3 to 5 s each on 4 vCPUs (AMD EPYC), summing to 16 s.", "HSE06+SOC single point with band energies, 3 runs (14 atoms, 12 k-points, light settings): from 83 s (bands at 12 k-points) to 1.9 min (bands at 18 k-points) on 16 vCPUs (AMD EPYC), summing to 4.9 min.", "BoltzTraP2, band interpolation and Boltzmann transport (14 atoms, 17 bands, 389 irreducible k-points): 6 s on 4 vCPUs (AMD EPYC).", "BoltzTraP2, band interpolation and search for valleys (14 atoms, 17 bands, 389 irreducible k-points): 3 s on 4 vCPUs (AMD EPYC).", "Together these used 2.7 vCPU-hours."]}}